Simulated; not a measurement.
{"formula": "BaNiRhP2", "space_group": "I-4m2", "property": "relaxed structure and formation energy", "method": {"name": "r²SCAN", "program": "dft", "known_error": "On compounds other than oxides and halides in our tests, it missed measured formation enthalpies by 0.06 eV per atom and volumes by 1.6% on average. Its competing phases and elements may have used any of our builds. Put on one zero, their energies agreed within 0.13 meV per atom in nine of ten, but about one magnetic run in fifty ended in another state."}, "notes": ["A learned potential took the relaxation's first steps, and DFT finished it. No distortion of lower symmetry was looked for, except any that an order of spins or orbitals brings, so the crystal may be unstable against one.", "The hull is built from a list of measured and predicted phases of these elements, in the same method. Most of those were relaxed by a learned potential and then loosely by DFT, which in a few left the potential's cell as it was.", "In our tests the cohesive energies of 22 transition metals missed by 0.4 eV per atom on average, and a compound carries its elements' errors in proportion.", "The states at the Fermi level are averaged over about 0.1 eV.", "Our list of phases has no other structure of this formula, so none was compared."], "values": {"formation_energy_eV_per_atom": -0.952, "energy_above_hull_meV_per_atom": 40, "cohesive_energy_eV_per_atom": 4.73, "band_gap_eV": 0.0, "states_at_fermi_level_per_eV_per_atom": 0.76, "unenhanced_sommerfeld_coefficient_mJ_per_K2_per_mol_of_atoms": 1.8, "density_g_per_cm3": 6.21, "volume_Å3_per_atom": 19.3, "magnetic_order": "none", "dimensions_of_bonding": 3, "is_polar": false, "nearest_neighbours_Å": {"Ni–P": 2.3, "Rh–P": 2.3, "Ba–P": 3.39}, "neighbours": {"Ba": "8 P at 3.39 Å [BaP₈ cube]", "Ni": "4 P at 2.30 Å and 4 Rh at 2.79 Å [NiP₄ tetrahedron, angles 105 to 119°]", "Rh": "4 P at 2.30 Å and 4 Ni at 2.79 Å [RhP₄ tetrahedron, angles 105 to 119°]", "P": "2 Ni at 2.30 Å, 2 Rh at 2.30 Å and 4 Ba at 3.39 Å"}, "shortest_distances_of_other_pairs_Å": {"Ba–Ni": 3.67, "Ba–Rh": 3.67, "Ba–Ba": 3.95, "Ni–Ni": 3.95, "Rh–Rh": 3.95}, "lowest_mixture_of_other_formulas": [{"formula": "BaNi2P2", "space_group": "I4/mmm", "share_of_atoms": 0.5, "formation_energy_eV_per_atom": -0.885, "structure_is_from": "the Materials Project"}, {"formula": "BaRh2P2", "space_group": "I4/mmm", "share_of_atoms": 0.5, "formation_energy_eV_per_atom": -1.1, "structure_is_from": "the Materials Project"}], "energy_above_that_mixture_meV_per_atom": 40}, "structure": {"cell": {"a": 3.95, "c": 12.366}, "sites": [["Ba", "2a", 0, 0, 0], ["Ni", "2c", 0, 0.5, 0.25], ["Rh", "2d", 0, 0.5, 0.75], ["P", "4e", 0, 0, 0.3445]], "relaxed_in": "r²SCAN", "before_relaxation": {"source": "a calculated one from the Open Quantum Materials Database", "space_group": "I-4m2", "cell": {"a": 3.977, "c": 12.391}, "sites": [["Ba", "2a", 0, 0, 0], ["Ni", "2c", 0, 0.5, 0.25], ["Rh", "2d", 0, 0.5, 0.75], ["P", "4e", 0, 0, 0.3459]]}}, "notes_on_the_results": {"notes": ["Through its 8 P, Ba shares faces with 4 Ba, edges with 4 Ba, 4 Ni and 4 Rh, and corners with 8 Ni and 8 Rh. Through its 4 P, Ni shares edges with 4 Ba and 4 Rh, and corners with 8 Ba and 4 Ni (Ni–P–Ni 119°). Through its 4 P, Rh shares edges with 4 Ba and 4 Ni, and corners with 8 Ba and 4 Rh (Rh–P–Rh 119°).", "The formation energy is relative to bcc Ba, ferromagnetic fcc Ni, fcc Rh and black P (measured enthalpies usually start from red P or else from white P, which lies higher).", "No lower state came from starting with parallel or opposed spins. The first, coarse run had moments, which died in the relaxation."]}, "run_times": {"relaxation_and_ground_state": ["The learned potential PET-OMat, first guess at the structure, which DFT may not use (5 atoms): 10 s on 4 vCPUs (AMD EPYC).", "r²SCAN single point, 15 runs: from 8 s (5 atoms, 392 k-points, light settings) to 25 s (10 atoms, 200 k-points, spin-polarised, light settings) on 4 vCPUs (AMD EPYC), summing to 3.8 min.", "r²SCAN single point (10 atoms, 288 k-points, spin-polarised, light settings): 22 s on 16 vCPUs (AMD EPYC).", "r²SCAN relaxation, 2 runs (5 atoms, 400 k-points, spin-polarised, 5 steps): 37 to 41 s each on 4 vCPUs (AMD EPYC).", "r²SCAN single point with band energies (5 atoms, 512 k-points, bands at 210 k-points): 23 s on 4 vCPUs (AMD EPYC).", "Together these used 28 vCPU-minutes."]}}